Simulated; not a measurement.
{"formula": "Cs3RbCd2H8", "space_group": "P-3m1", "property": "electric field gradients and quadrupole couplings", "method": {"name": "r²SCAN", "program": "dft", "known_error": "In our tests on 74 crystals, 83 quadrupole couplings of various elements lay typically 10% from the measured ones, and within 25% four times in five, though small ones can be far off."}, "notes": ["The gradients are for atoms at rest. Vzz is the tensor's principal value of largest size. A coupling is the size of eQVzz/h, for the isotope's tabulated quadrupole moment Q (Stone, IAEA, INDC(NDS)-0833, 2021). A site's number counts its element's sites in the structure's order.", "Our tests had no ²H.", "The remaining notes are on the crystal's structure and ground state.", "The gap in r²SCAN is typically 20 to 30% too narrow, by our tests."], "values": {"sites": {"Cs1": {"Vzz_1e21_V_per_m2": -0.21, "asymmetry": 0.0, "isotope": "133Cs", "quadrupole_coupling_size_MHz": 0.017, "highest_NQR_line_MHz": 0.004}, "Cs2": {"Vzz_1e21_V_per_m2": -0.164, "asymmetry": 0.0, "isotope": "133Cs", "quadrupole_coupling_size_MHz": 0.014, "highest_NQR_line_MHz": 0.003}, "Rb": {"Vzz_1e21_V_per_m2": -2.44, "asymmetry": 0.0, "Vzz_axis": "along c", "isotope": "87Rb", "quadrupole_coupling_size_MHz": 7.87, "highest_NQR_line_MHz": 3.94}, "Cd": {"Vzz_1e21_V_per_m2": -6.54, "asymmetry": 0.0}, "H1": {"Vzz_1e21_V_per_m2": 0.74, "asymmetry": 0.0, "isotope": "2H", "quadrupole_coupling_size_MHz": 0.051, "highest_NQR_line_MHz": 0.038}, "H2": {"Vzz_1e21_V_per_m2": 0.58, "asymmetry": 0.05, "isotope": "2H", "quadrupole_coupling_size_MHz": 0.04, "highest_NQR_line_MHz": 0.031}}}, "structure": {"cell": {"a": 6.624, "c": 8.69}, "sites": [["Cs", "1a", 0, 0, 0], ["Cs", "2d", "1/3", "2/3", 0.3201], ["Rb", "1b", 0, 0, 0.5], ["Cd", "2d", "1/3", "2/3", 0.7792], ["H", "2d", "1/3", "2/3", 0.9847], ["H", "6i", 0.1847, 0.8153, 0.6982]], "relaxed_in": "r²SCAN", "starting_structure": "a calculated one from the Alexandria database"}, "ground_state": {"method": "r²SCAN", "program": "dft", "energy_above_hull_meV_per_atom": 23, "magnetic_order": "none"}, "run_times": {"this_property": ["r²SCAN single point with electric field gradients (14 atoms, 144 k-points): 17 s on 4 vCPUs (Intel Xeon)."]}}